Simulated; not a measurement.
{"material": "amorphous Zn₅₃Sn₃₈Ga₉ oxide", "nominal_atomic_percent": {"Ga": 3.71, "O": 58.76, "Sn": 15.67, "Zn": 21.86}, "how_its_cells_were_made": "The learned potential PET-MAD-S 1.6 cooled 6 melts of about 101 atoms (starting temperature 3300 to 4100 K) at 72 to 220 K/ps, with its pressure corrected to DFT's, to 45% of their starting temperature, and then to 300 K in a few ps. VASP, in r²SCAN+rVV10 without spin, then relaxed each glass's atoms and volume at 0 K. Springs kept the hot anions from pairing. So fast a quench leaves more disorder than a real glass has, and the composition may really crystallise or unmix.", "cell": "Number 1 of 6. One cell's values scatter about the glass's.", "atoms_in_the_cell": {"Ga": 4, "O": 60, "Sn": 16, "Zn": 22}, "structure": {"method": "A learned potential's quench, last relaxed in r²SCAN+rVV10 by our DFT code.", "cubic_cell_side_angstrom": 10.791, "positions_angstrom": {"Ga": [[9.38, 1.86, 2.84], [4.01, 1.34, 6.7], [2.6, 9.97, 2.86], [2.47, 0.23, 10.64]], "O": [[4.3, 9.2, 2.85], [9.56, 1.03, 9.33], [1.72, 8.6, 6.83], [4.0, 3.54, 1.01], [4.59, 0.28, 8.12], [3.07, 1.04, 2.57], [4.79, 8.03, 5.36], [4.3, 0.44, 0.14], [9.69, 4.12, 5.05], [7.73, 10.25, 1.49], [1.06, 7.42, 9.34], [7.95, 3.0, 2.98], [1.86, 8.54, 3.9], [5.73, 8.09, 0.37], [9.94, 8.98, 2.23], [6.28, 5.12, 10.53], [7.07, 3.55, 5.43], [10.58, 3.13, 8.37], [6.38, 2.02, 0.54], [7.14, 7.76, 7.99], [1.87, 10.29, 9.01], [1.81, 9.81, 1.11], [3.35, 10.62, 5.67], [8.54, 6.65, 10.64], [2.22, 4.61, 2.85], [8.56, 0.71, 4.04], [2.34, 2.08, 7.44], [0.6, 4.62, 0.14], [6.95, 5.35, 2.46], [1.44, 1.73, 10.35], [0.83, 5.09, 7.2], [8.21, 4.6, 7.98], [5.68, 5.45, 7.95], [4.25, 8.08, 8.45], [5.88, 0.36, 3.13], [9.77, 5.64, 2.86], [0.17, 2.8, 2.78], [0.09, 10.7, 7.09], [5.18, 2.91, 3.33], [2.91, 4.89, 8.76], [0.95, 7.02, 1.63], [5.72, 0.9, 5.71], [1.71, 3.29, 5.13], [3.22, 5.91, 6.1], [7.17, 2.11, 8.24], [4.89, 2.97, 8.97], [10.02, 9.24, 10.03], [4.38, 6.35, 3.16], [0.85, 6.31, 4.69], [9.52, 8.42, 4.66], [7.16, 9.4, 5.21], [6.94, 10.37, 9.66], [7.0, 8.14, 2.83], [9.85, 1.03, 1.24], [3.51, 6.19, 0.19], [9.85, 7.66, 7.3], [1.03, 0.16, 3.8], [8.94, 3.59, 0.26], [4.45, 3.17, 6.36], [7.46, 6.36, 5.25]], "Sn": [[0.26, 8.98, 8.26], [8.12, 4.85, 4.02], [4.73, 1.75, 1.72], [7.4, 6.05, 9.08], [6.25, 3.62, 7.3], [5.76, 1.22, 9.49], [2.64, 4.06, 6.79], [0.09, 7.57, 3.35], [8.22, 7.97, 6.22], [4.4, 4.52, 10.11], [5.14, 9.94, 4.76], [8.72, 10.63, 10.63], [6.69, 1.91, 4.28], [0.69, 1.33, 8.45], [0.56, 4.47, 3.92], [8.31, 9.56, 3.39]], "Zn": [[2.9, 7.02, 9.29], [9.7, 5.37, 0.8], [4.73, 6.86, 6.96], [5.99, 7.0, 4.04], [0.08, 2.74, 0.56], [0.44, 8.18, 0.29], [8.76, 2.85, 9.24], [1.88, 1.93, 3.78], [5.89, 9.62, 1.59], [0.87, 4.81, 9.11], [5.88, 8.77, 9.29], [3.29, 9.6, 7.68], [1.98, 5.45, 1.18], [1.27, 10.05, 5.51], [4.16, 4.46, 2.91], [7.2, 6.94, 1.26], [4.36, 7.34, 1.52], [3.08, 7.07, 4.46], [1.21, 6.81, 6.53], [0.24, 10.58, 2.04], [7.19, 3.79, 1.1], [9.86, 4.22, 6.93]]}}, "density": {"method": "The volume that VASP's r²SCAN+rVV10 gave after the learned potential's quench.", "known_error": "It was 4% from the measured density (root mean square) in 45 oxide glasses and dense films.", "g_per_cm3": 6.05}, "thermal_conductivity": {"method": "Calculated by the harmonic theory of Allen and Feldman, in r²SCAN+rVV10 without spin, by our plane-wave PAW DFT code. That relaxed the cell's atoms again at its volume, to 0.003 eV/Å, and found its force constants by perturbation theory, at 500 eV and Γ. They were interpolated to 4×4×4 wavevectors, with the long-ranged forces of the Born charges. A mode's diffusivity sums its couplings to the others by the heat flux, and we gave that sum's delta function a Gaussian's standard deviation of 0.98 meV, which is four spacings of the lower half of the modes. The modes have Bose–Einstein statistics, and the structure is frozen at every temperature. Anharmonicity, the long free paths of sound waves, any electrons' heat and a film's interfaces are left out.", "known_error": "It usually reads low, and it failed its check on films. For about 55 bulk oxide glasses at room temperature, it gave a median 0.8 of the measured value, and 0.65 to 1.1 for eight in ten. About a quarter of those were measured as diffusivities, which we multiplied by our own heat capacities. For 19 oxide and nitride films the median was 0.8 too, but that range was 0.5 to 1.6, and it predicted the changes between one laboratory's films no better than assuming none. In–Zn and In–Ga–Zn oxides read 0.45 to 0.75, and no oxide of Hf or Zr could be checked. Other temperatures are nearly unchecked, and the cold values can be much lower still, as Si₃N₄'s was at 100 K.", "at_300_k_w_per_m_k": 0.815, "along_x_y_and_z_at_300_k_w_per_m_k": [0.782, 0.845, 0.818], "by_temperature_w_per_m_k": {"100 K": 0.46, "150 K": 0.603, "200 K": 0.701, "250 K": 0.768, "300 K": 0.815, "400 K": 0.873, "500 K": 0.904, "600 K": 0.923}}, "dielectric_response": {"method": "Perturbation theory in r²SCAN+rVV10 by our DFT code, on a shifted 2×2×2 mesh, with the ions' part from the harmonic modes at Γ. One soft mode can dominate that part in a cell.", "known_error": "These weren't themselves checked against measurements. In 356 oxide cells both constants were a median 2% above those of a method in VASP, whose static constant erred by about 25% against measured oxides. That one was 1.6 to 1.8 times too high for five of nine films with much La or Zr, and only 0.4 to 0.6 of the four highest measured constants, those of Nb₂O₅, SrTa₂O₆, LaLuO₃ and a bismuth borate.", "electronic_dielectric_constant": 4.18, "static_dielectric_constant": 14.6, "mean_born_charges_e": {"Ga": 2.93, "O": -2.05, "Sn": 3.99, "Zn": 2.16}}, "notes_on_the_results": {"remarks": ["1 of the 6 melts showed Bragg peaks at first, and ended amorphous only when cooled again, faster."]}, "run_times": ["r²SCAN+rVV10 relaxation, perturbation theory with a field and Allen–Feldman sums in our DFT code (102 atoms): 891 s on 16 vCPUs (AMD EPYC)."]}